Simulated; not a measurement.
{"formula": "PuAu2Si2", "space_group": "I4/mmm", "property": "altermagnetism and spin splitting", "method": {"name": "r²SCAN", "program": "dft", "known_error": "Its classing of a given order agreed with a second analysis for all 137 antiferromagnets in our tests, so it is as sure as the calculated order and structure."}, "notes": ["These values belong to the calculated collinear order, which may well not be the real one, and another order would have others.", "The values leave out spin–orbit coupling.", "The remaining notes are on the crystal's structure and ground state.", "A partly filled 5f shell has several states in r²SCAN, and a calculation can end in one that is up to 0.1 eV per atom above the lowest, with another gap and another ranking of the magnetic orders. In our tests, r²SCAN's volumes for metals with moments on plutonium ran from 6% too small to 10% too large.", "The moments on plutonium are the spins alone, without the orbital moment, which opposes the spin and is usually as large or larger. The real moments on plutonium, and their order, may be quite different, and in many such metals they vanish. With five 5f electrons plutonium's real moment is about 1 μB at most, and with six it is zero, so a larger spin here doesn't mean a larger real moment.", "DFT can miss strong correlation in the 5f bands of plutonium, so the real states at the Fermi level may be quite different.", "r²SCAN can give a metal moments that are too large, or that the real one lacks, and can choose the wrong order."], "caution": "The crystal's structure or ground state is in some doubt; see the notes after the results.", "values": {"is_altermagnet": false, "largest_spin_moment_within_a_sphere_μB": 5.13}, "structure": {"cell": {"a": 4.279, "c": 10.219}, "sites": [["Pu", "2a", 0, 0, 0], ["Au", "4d", 0, 0.5, 0.25], ["Si", "4e", 0, 0, 0.3869]], "relaxed_in": "r²SCAN", "starting_structure": "a calculated one from the Materials Project"}, "ground_state": {"method": "r²SCAN", "program": "dft", "energy_above_hull_meV_per_atom": 0, "magnetic_order": "antiferromagnetic", "kind_of_order_is_decided_in_this_method": false}, "notes_on_the_results": {"notes": ["In the calculated order, spins are opposed in all of the Pu–Pu pairs at 4.28 Å and in half at 5.94 Å. The real crystal's pattern can be another.", "It isn't an altermagnet, since a translation takes one spin's atoms to the other's, which makes the two spins' bands the same at every k-point. None of the orders that were searched is one.", "The remaining notes are on the crystal's structure and ground state.", "The magnetic order is undecided, since the states that were compared may fill their orbitals differently."]}}